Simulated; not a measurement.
{"formula": "Al2O3", "space_group": "R-3c", "property": "the gap's shift by zero-point motion and by warming, and its slope", "method": {"name": "the gap with temperature, starting from the crystal as relaxed in r²SCAN", "program": "VASP 6.6.1; our DFT code; the learned potential PET-OMAD; the learned potential PET-MAD", "settings": {"functional": "r2SCAN"}, "run_in": "r²SCAN", "by_quantity": ["band gap: r²SCAN's gap plus its shift to 300 K, by r²SCAN's harmonic phonons, and in part a learned potential's expansion of a structure that it relaxed and DFT didn't", "slope of the gap with temperature, zero-point shift of the gap: r²SCAN's harmonic phonons, and in part a learned potential's expansion of a structure that it relaxed and DFT didn't"], "in_general": "Second-order perturbation theory (Allen, Heine and Cardona, non-adiabatic) shifts the ground state's band edges by PBEsol's or r²SCAN's harmonic phonons, corrected for long polar waves. Thermal expansion comes from a learned potential, which relaxes the crystal itself, and its effect from the ground state's method. Anharmonicity, spin–orbit coupling and excitons are omitted. PBE's zero-point shifts mostly lie within 25% of measured ones (Miglio and others, 2020), and slopes are usually too gentle. A run that names no functional takes r²SCAN where the tool allows that for the crystal, and otherwise PBEsol. In our tests on 15 crystals, r²SCAN's zero-point shifts were 40% over measured ones at the median. PBEsol's shifts are ABINIT's or Quantum ESPRESSO 7.5's, with our own pseudopotentials. r²SCAN's are VASP's, from displaced supercells. Our scripts join the sums and work out α, the expansion, supercells' force constants and, outside ABINIT, the longest waves."}, "caution": "Some of these results are doubtful; see the notes after them.", "structure": {"cell": {"a": 4.759, "c": 12.995}, "sites": [["Al", "12c", 0, 0, 0.1481], ["O", "18e", 0.3064, 0, 0.25]], "relaxed_in": "r²SCAN", "starting_structure": "a measured one from the Crystallography Open Database"}, "values": {"zero-point_shift_of_the_gap_with_r²SCAN's_phonons_in_meV": -838, "shift_of_the_gap_at_300_K_from_the_static_crystal's_with_r²SCAN's_phonons_in_meV": -933, "change_of_the_gap_with_temperature_near_300_K_with_r²SCAN's_phonons_in_meV/K": -0.78, "change_of_the_gap_with_temperature_near_300_K_at_a_fixed_lattice_with_r²SCAN's_phonons_in_meV/K": -0.571, "zero-point_shift_of_the_gap_at_a_fixed_lattice_with_r²SCAN's_phonons_in_meV": -719, "shift_of_the_gap_at_300_K_at_a_fixed_lattice_with_r²SCAN's_phonons_in_meV": -787, "band_gap_at_300_K_with_r²SCAN's_phonons_in_eV": 6.2, "Fröhlich_coupling_α_of_the_more_strongly_coupled_carrier_with_r²SCAN's_phonons": 5.8}, "notes_on_the_results": {"notes": ["The gap with temperature, by the non-adiabatic theory of Allen, Heine and Cardona in VASP, with r²SCAN's electrons and harmonic phonons in the ground state's own cell. Between the ground state's band edges this calculation has a gap of 7.16 eV.", "At a fixed lattice, zero-point motion moves the valence edge (at Γ) by +437 meV and the conduction edge (at Γ) by −282, and so the gap by −719. At 300 K these are +473, −314 and −787 meV.", "For comparison, the long-range field of polar phonons alone would bind a hole by 619 meV (α = 5.8, with ⟨√m⟩² = 5.2 electron masses), and an electron by 172 meV (α = 1.6, with ⟨√m⟩² = 0.4 electron masses). That is Fröhlich's αħω, with ε∞ = 3.1, ε₀ = 9.8 and a mean polar phonon of 107 meV. The Born charges and ε∞ are by perturbation theory in our DFT code, with r²SCAN.", "The phonons' mean energy is 63 meV. The atoms' root mean square displacements along one axis at 0 and 300 K are, in pm: O 4.7 and 5.6; Al 4.1 and 5.3.", "The thermal expansion is by the quasi-harmonic approximation to first order, in the learned potential PET-OMAD, on a structure that the potential relaxed and DFT didn't. Put on the ground state's own cell, it changes the volume by +1.01% at 0 K and +1.26% at 300 K, by which temperature it has changed a by +0.36% and c by +0.54%. In r²SCAN that moves the gap by −119 and −146 meV, with a slope of −0.209 meV/K near 300 K. A second learned potential, PET-MAD, gives its own expansion, likewise of a structure that it relaxed, by which the gap in r²SCAN moves by −130 and −159 meV, with a slope of −0.231 meV/K. Such potentials' expansions are typically 10 to 20% off measurement, and they often err on which axis expands more.", "In all, the gap lies −838 meV from the static crystal's at 0 K, and −933 meV at 300 K. Near 300 K it changes by −0.780 meV/K: −0.571 by vibrations and −0.209 by expansion. With r²SCAN's static gap of 7.14 eV, that leaves 6.20 eV at 300 K.", "The phonons were calculated in one supercell, of 80 atoms and with one wave vector for its electrons, and interpolated to a mesh of 20×20×20, with a correction for longer polar waves. Halving that mesh moves the shifts at 0 and 300 K by 9 and 10 meV, and the slope by 0.02 meV/K. A hole couples so strongly that it may well trap itself, which this theory leaves out. The sum's broadening, of 20 meV, makes the polar phonons' part of the slope a tenth or two too steep."], "on_the_method": {"caveats": ["A hole couples so strongly that it may well trap itself, which this theory leaves out.", "A second learned potential, PET-MAD, gives its own expansion, likewise of a structure that it relaxed, by which the gap in r²SCAN moves by −130 and −159 meV, with a slope of −0.231 meV/K. Such potentials' expansions are typically 10 to 20% off measurement, and they often err on which axis expands more."]}}, "run_times": {"this_calculation": ["Our DFT code, r²SCAN single point, 8 runs (10 atoms): from 4 s (100 k-points) to 8 s (448 k-points) on 4 vCPUs (Intel Xeon), summing to 52 s.", "Our DFT code, r²SCAN DFPT permittivity and Born charges with their ground state (10 atoms, 100 k-points, 144-point k-mesh for the field's response in a reduced basis): 3.5 min on 4 vCPUs (Intel Xeon).", "The learned potential PET-OMAD, relaxation, and quasi-harmonic phonons in supercells (10-atom unit cell): 75 s on 4 vCPUs (AMD EPYC).", "Our DFT code, r²SCAN single point with band energies, 7 runs (10 atoms, 100 k-points, bands at 32 k-points): 3 to 6 s each on 4 vCPUs (Intel Xeon), summing to 39 s.", "The learned potential PET-MAD, relaxation, and quasi-harmonic phonons in supercells (10-atom unit cell): 93 s on 4 vCPUs (AMD EPYC)."]}}